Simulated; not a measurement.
{"formula": "La2ZnMoO6", "space_group": "P-1", "property": "band gap and magnetic moments under pressure", "method": {"name": "r²SCAN+U (U = 2.7 eV on Mo), from cells of slightly less and more volume with the shape and atoms relaxed, at 0 K", "program": "dft", "known_error": "In our tests of r²SCAN on nine mostly stiff crystals without moments, the gap's dE/d ln V was on average 1.0 eV from the measured one and its dE/dP 7 meV per GPa, though a soft crystal's error per GPa can be many times that, and those tests say nothing of a magnet's slopes."}, "notes": ["The remaining notes are on the crystal's structure and ground state.", "The gap in r²SCAN+U may be too narrow, but a U on Mo or W can also open a gap in a crystal that is really a metal.", "r²SCAN+U can choose the wrong magnetic order, or give one to a crystal that really has none."], "caution": "Some of these results are doubtful; see the notes after them.", "values": {"gap_slope_with_pressure_meV_per_GPa": -1.7, "gap_slope_with_log_volume_eV": 0.25, "least_direct_gap_slope_with_log_volume_eV": 0.81, "log_moment_slope_with_log_volume": 0.19, "hydrostatic_bulk_modulus_GPa": 150}, "structure": {"cell": {"a": 5.607, "b": 5.625, "c": 5.632, "alpha": 61.05, "beta": 61.48, "gamma": 60.42}, "sites": [["La", "2i", 0.2479, 0.2626, 0.2338], ["Zn", "1a", 0, 0, 0], ["Mo", "1h", 0.5, 0.5, 0.5], ["O", "2i", 0.1852, 0.3127, 0.8015], ["O", "2i", 0.2531, 0.8403, 0.6439], ["O", "2i", 0.3212, 0.6967, 0.1882]], "relaxed_in": "r²SCAN+U (U = 2.7 eV on Mo)", "starting_structure": "a calculated one from the Alexandria database"}, "ground_state": {"method": "r²SCAN+U", "program": "dft", "energy_above_hull_meV_per_atom": 27, "band_gap_eV": 1.63, "magnetic_order": "antiferromagnetic"}, "notes_on_the_results": {"notes": ["With 2% less and more volume (steps of 0.02 in ln V), and the shape and atoms relaxed, in the same magnetic order, the pressure changes by +3.17 and −2.84 GPa, which is a bulk modulus of 150 GPa. Each 1% of volume changes a by 0.38%, b by 0.37% and c by 0.43%, and the angles too.", "The r²SCAN+U gap changes by −4 meV when squeezed and by +7 meV when stretched, so dE/d ln V is 0.25 eV and dE/dP is −1.7 meV per GPa.", "The least direct gap changes by −15 meV when squeezed and by +17 meV when stretched, so its dE/d ln V is 0.81 eV and its dE/dP is −5.4 meV per GPa.", "The integral of the spin density's size, which is 0.21 μB per atom, changes by −0.40% when squeezed and by +0.37% when stretched, so d ln m/d ln V is 0.19.", "A slope of under 1 eV in the volume is within the method's error, so even its sign is unsure."]}, "run_times": {"this_property": ["r²SCAN+U relaxation in a fixed cell, 11 runs (20 atoms, 168 k-points, spin-polarised): from 46 s (2 steps) to 98 s (5 steps) on 16 vCPUs (AMD EPYC), summing to 13 min.", "r²SCAN+U single point with band energies, 3 runs (20 atoms, 168 k-points, bands at 98 k-points, spin-polarised): 41 to 45 s each on 16 vCPUs (AMD EPYC), summing to 2.2 min.", "Together these used 4.0 vCPU-hours."]}}